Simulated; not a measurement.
{"material": "amorphous Ge₁₂As₅Se₈₃", "family": "selector and phase-change alloys", "design": {"base": "Se", "second": "Ge", "second_percent": 12, "third": "As", "third_percent": 5, "fourth": null, "fourth_percent": 0}, "nominal_atomic_percent": {"As": 5.0, "Ge": 12.0, "Se": 83.0}, "method": "One cell of this glass, which learned potentials quenched from the melt and DFT then relaxed. One cell's values scatter about the glass's. The melts were cooled under a load, which was chosen to bring six trial glasses near their measured densities. So fast a quench leaves more disorder than a real glass has, and the composition may really crystallise or unmix. VASP then calculated the cells in r²SCAN+rVV10 at one k-point, without spin. A cell counts as relaxed if no force is over 0.15 eV/Å. A learned potential proposes how the ions follow a strain or a field, and directions in which it slides are pinned. That can leave one cell's modulus a fifth too high. The moduli are Voigt's averages, an upper bound. Neighbours are counted within 0.4 Å of the sum of their covalent radii but not across four-membered rings, and their means are over the atoms. The mean bond length averages each kind of bond's median. The formation energy is from the elements' crystals and molecules, whose runs had their own cutoff and k-meshes, with no correction. The electrons' responses are plain r²SCAN's. The spectrum is of independent electrons on a finer mesh, with the empty bands raised by HSE06's shift. Tauc's line is fitted where α is 100,000 to 400,000 per cm. The index is at 1550 nm, from that spectrum alone. The index leaves out the defects' absorption, below the Tauc gap or under 0.25 eV in r²SCAN. A nearly gapless cell's index can be a fifth from the others'.", "check_against_measurements": {"summary": "Against measurements on chalcogenide films and glasses, this method's mean error, and its root-mean-square error in a change, were: density 3% low and 4% (32 cases, and 1 with no value); Young's modulus 14% low and 20% (32 cases); index 7% high and 11% (18 cases); dielectric constant κ 4% high and 24% (8 cases, and 2 with no value); Tauc gap 22% low and 29% (27 cases). Over amorphous materials of all sorts, they were 1% high and 2% for 50 bond lengths, and 1% high and 13% for 53 coordination numbers. Between like materials the Tauc gap did no better than predicting no change. There were too few cases to judge dielectric constant κ. No formation energy or thermal conductivity was compared.", "properties": {"density": {"bar": "met", "least_change_taken_as_resolved": "10%"}, "Young's modulus": {"bar": "missed, with an error in a change of 20%, against a bar of 13% and 44% for predicting no change", "least_change_taken_as_resolved": "22%"}, "refractive index": {"bar": "missed, with an error in a change of 11%, against a bar of 3.5% and 22% for predicting no change", "least_change_taken_as_resolved": "13%"}, "mean bond length": {"bar": "missed, with an error in a change of 2.7% among films, against a bar of 2% and 22% for predicting no change", "least_change_taken_as_resolved": "4%"}, "mean coordination number": {"bar": "missed, with an error in a change of 13% (15% among films), against a bar of 10% and 69% for predicting no change", "least_change_taken_as_resolved": "17%"}}, "failed": {"Tauc gap, between like materials": "an error in a change of 29%, against a bar of 9% and 24% for predicting no change"}}, "atoms_in_the_cell": {"As": 4, "Ge": 12, "Se": 82}, "density_g_per_cm3": 4.311, "youngs_modulus_gpa": 14.838, "mean_coordination": 2.286, "mean_bond_length_angstrom": 2.378, "formation_energy_ev_per_atom": -0.03, "bulk_modulus_gpa": 13.313, "shear_modulus_gpa": 5.645, "failures": [], "structure_from_the_learned_potential": {"cubic_cell_side_angstrom": 14.37, "positions_angstrom": {"As": [[13.282, 12.344, 12.729], [2.826, 8.223, 6.222], [7.993, 5.31, 4.113], [4.698, 2.54, 0.355]], "Ge": [[2.673, 4.962, 7.635], [10.173, 1.182, 11.723], [2.199, 0.274, 0.975], [5.095, 6.098, 11.254], [3.147, 13.956, 12.462], [13.155, 9.568, 11.314], [9.008, 13.193, 14.069], [10.059, 7.986, 3.154], [6.947, 9.548, 2.75], [13.599, 8.158, 2.776], [0.109, 2.507, 7.161], [8.239, 2.005, 0.779]], "Se": [[5.022, 9.197, 13.172], [5.206, 8.471, 5.903], [9.751, 5.494, 10.83], [6.431, 0.067, 4.217], [5.136, 12.569, 4.629], [12.475, 13.553, 6.339], [0.518, 6.901, 12.207], [5.973, 1.183, 6.289], [11.102, 5.849, 8.952], [7.313, 11.728, 7.914], [11.73, 13.595, 4.028], [0.378, 4.648, 8.179], [7.156, 14.283, 0.711], [4.31, 5.817, 2.123], [14.08, 3.986, 13.411], [7.088, 8.268, 12.607], [14.32, 7.858, 10.139], [11.729, 7.173, 1.718], [7.849, 4.572, 9.822], [2.085, 10.845, 11.211], [13.875, 10.433, 2.142], [13.404, 0.724, 3.433], [0.248, 13.654, 1.892], [3.083, 12.61, 0.049], [13.288, 10.287, 5.794], [14.069, 0.867, 8.837], [11.114, 13.67, 0.6], [8.192, 10.532, 4.53], [13.178, 2.981, 0.915], [10.32, 10.322, 3.566], [10.192, 1.904, 9.43], [8.498, 10.398, 9.449], [3.305, 4.503, 0.398], [1.76, 10.303, 2.873], [3.727, 1.445, 2.326], [9.938, 3.992, 3.456], [9.204, 2.872, 13.132], [3.633, 4.186, 11.008], [1.111, 6.914, 1.968], [8.499, 10.872, 14.217], [11.181, 8.157, 8.534], [7.277, 4.643, 6.319], [12.526, 0.898, 12.258], [2.133, 1.891, 6.023], [3.741, 8.079, 11.465], [5.456, 14.205, 11.897], [5.186, 12.147, 8.784], [9.008, 13.509, 11.714], [4.489, 4.583, 4.072], [2.417, 4.916, 5.234], [3.116, 7.179, 8.367], [0.503, 10.327, 12.931], [5.324, 14.361, 9.576], [12.88, 6.034, 13.07], [11.473, 8.844, 12.716], [4.818, 8.858, 3.567], [0.267, 3.649, 2.719], [9.08, 8.801, 7.752], [9.481, 1.804, 2.806], [2.832, 13.175, 4.442], [6.391, 10.994, 0.931], [8.141, 7.75, 1.774], [13.291, 7.983, 5.154], [9.701, 6.715, 5.123], [2.528, 10.44, 7.134], [13.599, 2.31, 10.739], [11.546, 11.18, 13.968], [12.533, 2.765, 5.762], [1.931, 1.475, 13.286], [2.392, 8.772, 1.218], [7.91, 2.417, 6.635], [1.759, 13.09, 10.706], [10.777, 12.745, 7.679], [0.242, 10.242, 7.701], [13.282, 4.54, 4.396], [6.568, 6.045, 13.133], [6.452, 6.368, 9.328], [12.687, 11.744, 10.488], [2.134, 13.911, 6.54], [6.611, 3.625, 1.363], [9.205, 0.066, 8.366], [4.045, 3.398, 8.844]]}}, "structure_relaxed_by_dft": {"cubic_cell_side_angstrom": 14.335, "positions_angstrom": {"As": [[13.047, 12.238, 12.775], [2.937, 8.445, 6.295], [7.775, 5.255, 4.067], [4.709, 2.582, 0.303]], "Ge": [[2.565, 5.052, 7.425], [10.235, 1.248, 11.71], [2.21, 0.288, 0.941], [5.08, 6.098, 11.008], [3.037, 13.933, 12.333], [13.05, 9.454, 11.373], [8.906, 13.185, 13.908], [10.026, 7.896, 3.374], [6.995, 9.609, 2.85], [13.567, 8.115, 2.893], [0.022, 2.579, 7.082], [8.223, 2.019, 0.713]], "Se": [[4.955, 9.045, 13.232], [5.331, 8.586, 5.955], [9.668, 5.657, 10.788], [6.576, 14.315, 4.024], [5.118, 12.596, 4.57], [12.848, 13.259, 6.262], [0.618, 6.993, 12.446], [6.638, 0.651, 6.347], [11.352, 5.78, 9.213], [7.733, 11.737, 8.422], [11.864, 13.514, 4.078], [0.299, 4.715, 8.082], [7.034, 14.335, 0.479], [4.337, 5.956, 1.906], [14.025, 3.946, 13.367], [7.05, 8.181, 12.678], [0.06, 7.775, 10.314], [11.698, 7.037, 1.932], [7.914, 4.718, 9.498], [1.914, 10.858, 11.2], [13.724, 10.413, 2.294], [13.38, 0.77, 3.341], [0.183, 13.681, 1.716], [3.072, 12.6, 14.302], [13.311, 10.149, 5.914], [13.906, 0.951, 8.75], [10.973, 13.651, 0.557], [8.171, 10.434, 4.758], [13.083, 2.911, 0.872], [10.342, 10.21, 3.876], [10.324, 2.165, 9.491], [8.672, 10.082, 9.733], [3.268, 4.537, 0.339], [1.674, 10.373, 2.966], [3.725, 1.479, 2.283], [9.726, 3.928, 3.505], [9.275, 2.961, 13.103], [3.538, 4.25, 10.688], [1.132, 6.948, 1.991], [8.247, 10.882, 14.054], [11.419, 8.051, 8.447], [6.717, 4.285, 6.017], [12.598, 0.887, 12.186], [2.006, 2.022, 5.839], [3.778, 8.112, 11.365], [5.244, 14.194, 11.466], [5.372, 11.516, 8.772], [9.004, 13.573, 11.551], [4.365, 4.84, 3.952], [2.23, 5.207, 5.058], [3.003, 7.205, 8.346], [0.402, 10.296, 13.01], [4.848, 13.743, 9.195], [12.926, 6.076, 13.215], [11.357, 8.701, 12.79], [4.851, 8.875, 3.62], [0.169, 3.712, 2.668], [9.19, 8.516, 7.985], [9.457, 1.725, 2.729], [2.816, 13.21, 4.425], [6.295, 11.036, 1.066], [8.209, 7.849, 1.835], [13.382, 7.834, 5.263], [9.485, 6.552, 5.259], [2.533, 10.559, 7.414], [13.672, 2.387, 10.73], [11.351, 10.987, 13.975], [12.395, 2.733, 5.691], [2.02, 1.569, 13.248], [2.362, 8.876, 1.33], [8.084, 2.436, 6.548], [1.459, 13.082, 10.742], [11.091, 12.843, 7.722], [0.247, 10.122, 7.862], [13.027, 4.516, 4.276], [6.522, 5.904, 12.909], [6.414, 6.447, 9.069], [12.509, 11.607, 10.517], [2.166, 14.058, 6.5], [6.609, 3.636, 1.391], [9.633, 0.344, 8.171], [3.989, 3.459, 8.536]]}}, "run_times": ["melt and quench on a learned NEP in LAMMPS, and an anneal on PET-MAD-S 1.6, 6 runs (97 to 102 atoms): 839 to 1,099 s each on 4 vCPUs (AMD EPYC).", "r²SCAN+rVV10 relaxation in VASP, 6 runs (97 to 102 atoms): 472 to 1,533 s each on 16 vCPUs (AMD EPYC, Intel Xeon).", "r²SCAN response to a field in VASP, 4 runs (97 to 102 atoms): 1,685 to 1,983 s each on 16 vCPUs (AMD EPYC).", "r²SCAN+rVV10 force constants in VASP, 4 runs (97 to 102 atoms): 505 to 876 s each on 16 vCPUs (AMD EPYC, Intel Xeon).", "r²SCAN+rVV10 elastic constants in VASP, 6 runs (97 to 102 atoms): 656 to 1,547 s each on 16 vCPUs (AMD EPYC, Intel Xeon).", "HSE06 levels in VASP, 4 runs (97 to 102 atoms): 211 to 247 s each on 16 vCPUs (AMD EPYC, Intel Xeon).", "r²SCAN optical spectrum in VASP, 4 runs (97 to 102 atoms): 458 to 760 s each on 16 vCPUs (AMD EPYC)."]}